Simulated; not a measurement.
{"material": "P-62m TaN(11-20) on Fm-3m Co₂MnSn(100)", "family": "joints between two conductors", "design": {"substrate": "Co2MnSn", "film": "TaN", "fit": 1}, "method": "One abrupt interface between two stoichiometric slabs in vacuum, at 0 K, with the film strained to the substrate. Indices are on the axes of each space group's standard setting. Each crystal was relaxed beforehand in r²SCAN+rVV10 in VASP. The learned potential PET-MAD ranked its faces and endings, and with D3 chose the arrangement, and but for magnetic metals and some other magnets set the film's thinning and inner displacements and each slab's far face, which DFT holds as they are. r²SCAN+rVV10 in our DFT code (PAW, 480 eV, dipole correction) relaxed up to 6 Å on each side of the interface, and the same atoms of each slab alone, for up to three pairs of endings. The values are those of the pair with the highest work of separation less the cost of its two cuts, which is the potential's less what the bare slabs gain in DFT. That pair's bare film is then compared, by its shape, with a table, made once beforehand, of the substrates that this library's calculations relaxed for the same cut of its face. Here the most like of them lies clearly above the lowest in a cell that tiles this one, of those with no more paired anions. So the film is also started from that lowest slab, strained to fit, and relaxed and run in the same way as the search's. It ends 0.34 J/m² lower, so the work of separation, the film's bare levels and the contact potential are that film's.", "check_against_measurements": {"summary": "The works were compared with published values for 30 pairs. The 6 pairs of solid elements, whose values rest on estimated surface energies, were 0.27 J/m² off (root mean square), but the 24 of a metal on a carbide, nitride or boride, mostly measured as liquid drops and then raised by 28% (the median by which the solid metals' calculated surface energies exceed their liquids' measured surface tensions), were 1.3 J/m² too high on average, and their differences hardly beat predicting none (1.15 against 1.26 J/m²). The work functions of 41 faces, nearly all of elements, were 0.31 eV off, and 0.11 eV too low on average. Works between other compounds, and the distance, are unchecked. About a fifth of the library was added after this comparison: most of its magnets, ordered alloys and semimetals, every crystal of over 24 atoms, and those with Pr, Nd or a noble gas.", "properties": {"work of separation": {"bar": "missed, with an error in a change of 1.18 J/m², against a bar of 0.45 and 1.44 for predicting no change", "least_change_taken_as_resolved": "1.45 J/m²"}, "contact potential": {"bar": "missed, with an error in a change of 0.41 eV, against a bar of 0.30 and 0.82 for predicting no change", "least_change_taken_as_resolved": "0.45 eV"}}}, "warnings": ["r²SCAN often makes a magnetic metal's moments too large, as it may Co₂MnSn's.", "Nothing tests how far the two crystals would react in time, or whether this interface could be grown. Other faces, endings or oxygen contents can give very different values."], "caution": "Some of these results are doubtful; see the notes after them.", "substrate": {"formula": "Co2MnSn", "space_group": "Fm-3m", "lattice_lengths_A": [5.935, 5.935, 5.935], "face": "(100)", "cells_in_the_ending": 1, "outer_planes_before_relaxing": "Co₂, MnSn at 1.5 Å, Co₂ at 3.0 Å", "on_the_relaxed_bare_face": "each element's outermost atom lies at a depth of 0.0 Å for Co, 1.6 Å for Sn and 1.6 Å for Mn", "bare_work_function_eV": 4.28}, "film": {"formula": "TaN", "space_group": "P-62m", "lattice_lengths_A": [5.193, 5.193, 2.905], "face": "(11-20)", "cells_in_the_ending": 1, "outer_planes_before_relaxing": "N₂, N at 0.5 Å, Ta₃ at 1.0 Å, N₂ at 2.6 Å", "on_the_relaxed_bare_face": "each element's outermost atom lies at a depth of 0.0 Å for N and 0.6 Å for Ta", "note": "The lattice lengths are the unstrained crystal's, and the bare levels the strained film's.", "bare_work_function_eV": 5.11}, "fit": "2 cells of TaN(11-20) on 3 of Co₂MnSn(100), with [0001] along [001], in 52.8 Å² and 108 atoms; the film is strained by +2.2% and −1.0% in the plane and +0.1% along its normal", "values": {"work_of_separation_J_per_m2": null, "shortest_distance_across_A": 1.98, "contact_potential_eV": 0.83}, "standard_errors": {}, "definitions": {"work_of_separation_J_per_m2": "The energy to part the interface into two relaxed slabs, with the film still strained.", "shortest_distance_across_A": "The shortest distance between an atom of the substrate and one of the film.", "contact_potential_eV": "The film's work function less the substrate's, on the bare faces that join."}, "search": ["Co₂MnSn ends, before relaxing and in one cell of its face, in Co₂, MnSn at 1.5 Å, Co₂ at 3.0 Å", "TaN ends, before relaxing and in one cell of its face, in N₂, N at 0.5 Å, Ta₃ at 1.0 Å, N₂ at 2.6 Å", "the potential has no spin, and was given Ni in place of Co and Cr in place of Mn", "in the search, magnetic Co₂MnSn kept its bulk's structure throughout"], "other_endings": ["with Co₂MnSn ending in MnSn, Co₂ at 1.5 Å, MnSn at 3.0 Å, the search's own cells rank 2.45 J/m² behind in the same DFT, and that pair was taken no further"], "bonding": "shortest distance across 1.98 Å (N–Co, the film's atom first); contacts within 1.17 times their covalent radii and 0.7 Å of both atoms' shortest: N–Co 22.7 per nm² at 1.98–2.14 Å, Ta–Co 15.1 per nm² at 2.66–2.68 Å", "magnetism": ["bulk Co₂MnSn is ferromagnetic, with 1.0 µB on Co and 3.4 µB on Mn and 5.2 µB for each formula unit, which came lowest from 10 collinear starts in VASP's r²SCAN before it was relaxed, by 96 meV for each magnetic atom; longer and non-collinear orders weren't tried, and the real crystal's may differ", "in our DFT code's spheres, which differ from VASP's, its magnetic atoms nearest the interface have 1.4 to 1.6 µB on Co, against 1.9 µB on Co at the bare face; inside the slab they have 1.1 µB on Co and 3.4 µB on Mn", "with spins started as in the bulk, the joined cell has 70.2 µB, and its parts 72.2"], "moments_of_the_structures_atoms_bohr_magnetons": [3.92, -0.04, 1.3, 1.3, 3.37, -0.05, 1.11, 1.11, 3.4, -0.05, 1.16, 1.18, 3.52, -0.06, 1.41, 1.6, 3.92, -0.04, 1.3, 1.3, 3.38, -0.05, 1.11, 1.12, 3.41, -0.05, 1.18, 1.18, 3.49, -0.06, 1.41, 1.41, 3.92, -0.04, 1.3, 1.3, 3.37, -0.05, 1.1, 1.12, 3.4, -0.05, 1.18, 1.16, 3.52, -0.06, 1.6, 1.41, 0.0, -0.0, -0.0, 0.0, -0.0, -0.0, -0.0, -0.0, -0.0, 0.0, -0.0, -0.0, 0.0, -0.0, -0.0, 0.0, -0.0, -0.0, 0.01, -0.0, -0.0, 0.0, -0.0, -0.0, -0.02, -0.02, -0.02, 0.04, 0.03, 0.02, 0.0, -0.0, -0.0, 0.0, -0.0, -0.0, -0.0, -0.0, -0.0, 0.0, -0.0, -0.0, 0.0, -0.0, -0.0, 0.0, -0.0, -0.0, 0.01, -0.0, -0.0, -0.0, -0.0, -0.0, -0.03, -0.02, -0.02, 0.04, 0.02, 0.03], "structure": {"cell_A": [[4.197, 4.197, 0.0], [-8.394, 4.197, 0.0], [0.0, 0.0, 38.4]], "symbols": "Mn Sn Co Co Mn Sn Co Co Mn Sn Co Co Mn Sn Co Co Mn Sn Co Co Mn Sn Co Co Mn Sn Co Co Mn Sn Co Co Mn Sn Co Co Mn Sn Co Co Mn Sn Co Co Mn Sn Co Co Ta Ta Ta N N N Ta Ta Ta N N N Ta Ta Ta N N N Ta Ta Ta N N N Ta Ta Ta N N N Ta Ta Ta N N N Ta Ta Ta N N N Ta Ta Ta N N N Ta Ta Ta N N N Ta Ta Ta N N N", "substrate_atoms": 48, "positions_from_the_learned_potential_A": [[-4.2, 4.2, 7.6], [-2.1, 6.3, 7.6], [-2.1, 4.2, 9.09], [-4.2, 6.3, 9.09], [-2.1, 6.3, 10.57], [-4.2, 4.2, 10.57], [-4.2, 6.3, 12.06], [-2.1, 4.2, 12.06], [-4.2, 4.2, 13.54], [-2.1, 6.3, 13.54], [-2.1, 4.2, 15.02], [-4.2, 6.3, 15.02], [-2.1, 6.3, 16.51], [-4.2, 4.2, 16.51], [-4.2, 6.3, 17.99], [-2.1, 4.2, 17.99], [0.0, 0.0, 7.6], [-6.3, 6.3, 7.6], [-6.3, 4.2, 9.09], [-0.0, 2.1, 9.09], [2.1, 2.1, 10.57], [0.0, 0.0, 10.57], [-0.0, 2.1, 12.06], [-6.3, 4.2, 12.06], [0.0, 0.0, 13.54], [2.1, 2.1, 13.54], [-6.3, 4.2, 15.02], [0.0, 2.1, 15.02], [2.1, 2.1, 16.51], [0.0, 0.0, 16.51], [-0.0, 2.1, 17.99], [-6.3, 4.2, 17.99], [-0.0, 4.2, 7.6], [-2.1, 2.1, 7.6], [2.1, 4.2, 9.09], [0.0, 6.3, 9.09], [-2.1, 2.1, 10.57], [-0.0, 4.2, 10.57], [0.0, 6.3, 12.06], [2.1, 4.2, 12.06], [-0.0, 4.2, 13.54], [-2.1, 2.1, 13.54], [2.1, 4.2, 15.02], [-4.2, 2.1, 15.02], [-2.1, 2.1, 16.51], [-0.0, 4.2, 16.51], [0.0, 6.3, 17.99], [2.1, 4.2, 17.99], [-4.2, 8.39, 30.8], [-1.06, 3.16, 30.41], [-3.15, 5.24, 30.4], [-1.05, 5.25, 30.56], [0.98, 3.21, 29.6], [-3.09, 7.28, 29.59], [-1.06, 5.25, 28.16], [-4.21, 6.3, 28.0], [-0.01, 2.1, 28.0], [4.19, 4.2, 27.44], [-2.26, 6.45, 27.04], [0.14, 4.05, 27.04], [4.19, 4.2, 25.45], [-1.06, 3.15, 25.43], [-3.16, 5.25, 25.43], [-1.06, 5.25, 24.88], [0.86, 3.31, 24.41], [-2.98, 7.18, 24.41], [-1.05, 5.24, 22.84], [-4.2, 6.3, 22.83], [-0.0, 2.09, 22.83], [4.19, 4.2, 22.24], [-2.28, 6.47, 21.82], [0.17, 4.02, 21.82], [4.19, 4.2, 20.21], [-1.05, 3.14, 20.24], [-3.16, 5.25, 20.24], [-1.06, 5.25, 19.56], [0.85, 3.34, 19.31], [-2.95, 7.14, 19.3], [-6.3, 6.29, 30.8], [1.04, 5.25, 30.41], [-5.25, 3.14, 30.4], [-3.15, 3.15, 30.56], [-1.12, 1.11, 29.6], [-5.19, 5.18, 29.59], [-3.16, 3.15, 28.16], [-6.31, 4.2, 28.0], [2.09, 4.19, 28.0], [2.09, 2.1, 27.44], [-4.36, 4.35, 27.04], [-1.96, 1.95, 27.04], [2.09, 2.1, 25.45], [1.04, 5.24, 25.43], [-5.26, 3.15, 25.43], [-3.16, 3.15, 24.88], [-1.24, 1.21, 24.41], [-5.07, 5.08, 24.41], [-3.15, 3.15, 22.84], [-6.3, 4.2, 22.83], [2.09, 4.19, 22.83], [2.09, 2.1, 22.25], [-4.37, 4.37, 21.82], [-1.93, 1.92, 21.82], [2.09, 2.1, 20.21], [1.05, 5.24, 20.24], [-5.26, 3.15, 20.24], [-3.15, 3.14, 19.56], [-1.26, 1.25, 19.29], [-5.06, 5.05, 19.31]], "relaxed_positions_A": [[-4.2, 4.2, 7.6], [-2.1, 6.3, 7.6], [-2.1, 4.2, 9.09], [-4.2, 6.3, 9.09], [-2.1, 6.3, 10.57], [-4.2, 4.2, 10.57], [-4.2, 6.3, 12.06], [-2.1, 4.2, 12.06], [-4.2, 4.2, 13.54], [-2.1, 6.3, 13.53], [-2.1, 4.2, 15.03], [-4.2, 6.3, 15.04], [-2.09, 6.29, 16.49], [-4.19, 4.19, 16.48], [-4.18, 6.27, 18.05], [-2.1, 4.2, 18.08], [0.0, 0.0, 7.6], [-6.3, 6.3, 7.6], [-6.3, 4.2, 9.09], [0.0, 2.1, 9.09], [2.1, 2.1, 10.57], [0.0, 0.0, 10.57], [0.0, 2.1, 12.06], [-6.3, 4.2, 12.06], [-0.0, -0.0, 13.54], [2.1, 2.1, 13.53], [-6.3, 4.2, 15.04], [0.0, 2.1, 15.04], [2.1, 2.1, 16.49], [-0.0, -0.0, 16.51], [-0.02, 2.12, 18.05], [-6.27, 4.18, 18.05], [0.0, 4.2, 7.6], [-2.1, 2.1, 7.6], [2.1, 4.2, 9.09], [0.0, 6.3, 9.09], [-2.1, 2.1, 10.57], [0.0, 4.2, 10.57], [0.0, 6.3, 12.06], [2.1, 4.2, 12.06], [0.0, 4.2, 13.54], [-2.1, 2.1, 13.53], [2.1, 4.2, 15.04], [-4.2, 2.1, 15.03], [-2.1, 2.1, 16.49], [-0.01, 4.2, 16.48], [-0.0, 6.3, 18.08], [2.07, 4.21, 18.05], [-4.19, 8.39, 30.84], [-1.06, 3.15, 30.46], [-3.14, 5.24, 30.45], [-1.05, 5.25, 30.61], [0.98, 3.21, 29.64], [-3.09, 7.28, 29.64], [-1.05, 5.25, 28.21], [-4.21, 6.3, 28.04], [0.0, 2.1, 28.05], [4.19, 4.2, 27.49], [-2.25, 6.45, 27.09], [0.15, 4.05, 27.09], [4.2, 4.2, 25.5], [-1.05, 3.14, 25.48], [-3.15, 5.25, 25.48], [-1.05, 5.24, 24.93], [0.87, 3.31, 24.46], [-2.97, 7.18, 24.46], [-1.05, 5.25, 22.9], [-4.2, 6.3, 22.89], [-0.0, 2.1, 22.88], [4.2, 4.2, 22.34], [-2.28, 6.48, 21.88], [0.18, 4.01, 21.88], [4.2, 4.2, 20.29], [-1.03, 3.13, 20.29], [-3.17, 5.26, 20.29], [-1.05, 5.24, 19.61], [0.86, 3.34, 19.34], [-2.96, 7.16, 19.34], [-6.29, 6.29, 30.84], [1.04, 5.25, 30.46], [-5.24, 3.14, 30.45], [-3.15, 3.15, 30.61], [-1.12, 1.11, 29.64], [-5.19, 5.18, 29.64], [-3.15, 3.15, 28.21], [-6.3, 4.2, 28.04], [2.1, 4.19, 28.05], [2.09, 2.1, 27.49], [-4.35, 4.35, 27.09], [-1.95, 1.95, 27.09], [2.1, 2.1, 25.5], [1.05, 5.24, 25.48], [-5.25, 3.15, 25.48], [-3.15, 3.15, 24.93], [-1.23, 1.21, 24.46], [-5.07, 5.08, 24.46], [-3.15, 3.15, 22.9], [-6.29, 4.2, 22.89], [2.09, 4.19, 22.88], [2.1, 2.1, 22.34], [-4.38, 4.38, 21.88], [-1.92, 1.91, 21.88], [2.1, 2.1, 20.29], [1.06, 5.23, 20.29], [-5.26, 3.17, 20.29], [-3.15, 3.15, 19.61], [-1.24, 1.23, 19.34], [-5.06, 5.06, 19.34]], "largest_force_eV_per_A": 0.024}, "notes_on_the_results": {"warnings": ["Alone, the slab of TaN has rearranged, moving an atom of Ta by 1.5 Å. Its bare levels are that slab's, and the work is measured against it.", "The joined cell is the search's own, and wasn't started again from the lower bare film, so it may not be the lowest. A lower one would have a higher work, and could have another line-up and dipole.", "The comparison with measurements had each search's own bare slabs and joined cell, so it doesn't test a work that is found this way."], "why_null": "Values of work_of_separation_J_per_m2 that aren't known to be sound are left out."}, "run_times": ["structure search with the learned potential PET-MAD and D3 (108 atoms): 161 s on 16 vCPUs (AMD EPYC).", "r²SCAN+rVV10 relaxation of a slab in our DFT code, 5 runs (48 to 108 atoms): 160 to 2,667 s each on 16 vCPUs (Intel Xeon).", "r²SCAN+rVV10 single point of a slab in our DFT code, 2 runs (108 atoms): 232 to 353 s each on 60 vCPUs (AMD EPYC, Intel Xeon).", "r²SCAN+rVV10 single point of a slab in our DFT code, 3 runs (48 to 60 atoms): 94 to 160 s each on 16 vCPUs (Intel Xeon).", "r²SCAN+rVV10 relaxation of the film that starts from the table's slab in our DFT code (60 atoms): 79 s on 16 vCPUs (Intel Xeon).", "r²SCAN+rVV10 single point of the film that starts from the table's slab in our DFT code (60 atoms): 53 s on 16 vCPUs (Intel Xeon)."]}